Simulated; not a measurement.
{"formula": "Sr8Al", "space_group": "I4/mmm", "property": "optical response and colour of a metal", "method": {"name": "r²SCAN", "program": "dft", "known_error": "In our tests on 21 metals, its reflectance near 633 nm missed the measured one by 4 percentage points in the median, but by 19 to 28 in copper, TiN and AuAl₂, and in an earlier test by 38 in VN."}, "notes": ["The spectrum is that of independent particles, without local fields or spin–orbit coupling. The free electrons' damping isn't calculated, but taken as 0.1 eV. The transitions between bands are smeared by 0.1 eV, and their lifetimes, which would smooth peaks and dips, are left out.", "A reflectance is a flat surface's at normal incidence, and the colour is that of its mirror reflection in daylight. They and ε are means over polarisations. The film is free-standing and has that mean ε, and the sunlight is AM1.5G. The sphere is far smaller than the wavelength, and a value for a range is a mean over photon energy. The dip is the lowest clear local minimum from 390 to 750 nm, and its place is only rough.", "The lowest plasmon is taken as the first energy at which ε₁ rises through zero with an ε₂ under 2, or under 5 if that zero is sharp. The strongest peak of energy loss can lie far higher. Over 8 eV ε₁ often grazes zero, so the plasmon can be many eV wide, and another zero could have counted. Its energy hasn't been tested against measurement."], "caution": "The crystal's structure or ground state is in some doubt; see the notes after the results.", "values": {"unscreened_plasma_energy_of_free_electrons_eV": 2.27, "polarisation_of_plasmon_and_onset": "none, as they are those of the mean ε", "lowest_plasmon_eV": 8.39, "interband_onset_eV": null, "reflectance_percent": {"450 nm": 53, "550 nm": 61, "633 nm": 64, "650 nm": 64}, "permittivity_at_633_nm": {"ε1": -7.5, "ε2": 8.6}, "dip_in_reflectance": {"wavelength_nm": 390, "reflectance_percent": 42}, "interband_ε2": {"0.5 eV": 74, "0.75 eV": 45, "1 eV": 22, "1.25 eV": 16, "1.5 eV": 13, "2 eV": 8.0, "3 eV": 3.5, "5 eV": 1.5}, "plasmonic_quality_−ε1/ε2_at_633_nm": 0.87, "colour_CIELAB": {"L*": 83, "a*": -1, "b*": 9, "C*": 9}, "sunlight_absorbed_by_an_opaque_piece_percent": 37, "daylight_through_a_10_nm_film_percent": 51, "width_of_hyperbolic_range_eV": 0.0, "absorption_of_a_small_sphere_in_water_um2_per_um3": {"400 to 700 nm": 51, "700 to 1350 nm": 8.2}, "mean_interband_ε2_from_800_to_2500_nm": 31}, "structure": {"cell": {"a": 12.311, "c": 5.698}, "sites": [["Sr", "8h", 0.3475, 0.3475, 0], ["Sr", "8i", 0.32, 0, 0], ["Al", "2a", 0, 0, 0]], "relaxed_in": "r²SCAN", "starting_structure": "a calculated one from the Alexandria database"}, "ground_state": {"method": "r²SCAN", "program": "dft", "energy_above_hull_meV_per_atom": 105, "magnetic_order": "none"}, "notes_on_the_results": {"notes": ["The free electrons' plasma energy is 2.27 eV (2.2 across c and 2.3 along c). The mean ε₁ first rises through zero at 0.34 eV, but with an ε₂ of 94 that is too damped to count as a plasmon. The lowest zero that is sharp, or has little loss, is the plasmon at 8.39 eV. By axis, the lowest plasmons are: none under 8 eV (a zero at 0.25 eV is too damped) across c and 6.55 eV along c.", "The mean ε₂ of the transitions between bands is already over 1 at 0.3 eV, the lowest energy that is looked at, so no onset is given. A clear window, in which it stays under 1 just above the plasmon, is looked for only where the plasmon lies under 5 eV.", "At 633 nm, depending on the polarisation, it reflects 67% across c and 58% along c, a contrast of 8 points by the unrounded values.", "Between 0.5 and 5 eV, a small sphere of it in water absorbs with its most prominent peak at 4.16 eV, where its cross-section for each volume is 132 μm² per μm³ and ε is −2.3 + 1.8i for the polarisation that absorbs most. The sphere's plasmon needs ε₁ near −3.5 and a small ε₂.", "From 6.55 eV to 6.69 eV, ε₁ is negative for one polarisation and positive for another, and that is the widest of several such stretches. But to count as hyperbolic it has to be larger in size than ε₂ in both, and no such range is 0.05 eV wide. Within that stretch it comes nearest at 6.64 eV, where ε is −0.13 + 1.5i across c and 0.05 + 1.4i along c.", "The remaining notes are on the crystal's structure and ground state.", "Started from a learned potential's guess instead, DFT relaxes the crystal into another form, with space group I4/mmm and 49.65 Å³ per atom, which is 25 meV per atom lower, and which the energy above the hull doesn't count."]}, "run_times": {"this_property": ["r²SCAN single point with independent-particle optics (9 atoms, 160 k-points, 80-point k-mesh for the optics, 194 bands, k·p interpolation between the k-points): 87 s on 4 vCPUs (Intel Xeon)."]}}